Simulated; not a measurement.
{"formula": "Ba2TiGe2O8", "space_group": "P4bm", "property": "lattice thermal conductivity", "of": {"temperature_K": 300}, "method": {"name": "harmonic phonons by finite displacements in r²SCAN", "program": "Our DFT code for the forces and phonopy 4.13 for the interpolation, with our own scripts for the force constants and sums", "known_error": "In our tests of r²SCAN, 11 of 136 crystals with a measured structure had an imaginary mode, and in 7 crystals whose lowest mode was at 20i to 73i cm⁻¹, VASP's lay within 9 cm⁻¹ of it."}, "notes": ["The remaining notes are on the crystal's structure and ground state.", "A measured crystal that otherwise matches it is reported with a distortion to a lower symmetry, which the calculated one lacks.", "In a wide-gap oxide of Ti, V, Nb, Ta, Mo or W, the gap in r²SCAN is typically 0 to 15% below the measured edge of absorption, by our tests."], "values": {"conductivity_W_per_m_K": null}, "structure": {"cell": {"a": 8.762, "c": 5.365}, "sites": [["Ba", "4c", 0.172, 0.672, 0], ["Ti", "2a", 0, 0, 0.4425], ["Ge", "4c", 0.3681, 0.8681, 0.4784], ["O", "2a", 0, 0, 0.7568], ["O", "2b", 0.5, 0, 0.3414], ["O", "4c", 0.3729, 0.8729, 0.7972], ["O", "8d", 0.0806, 0.1985, 0.3296]], "relaxed_in": "r²SCAN", "starting_structure": "a measured one from the Crystallography Open Database"}, "ground_state": {"method": "r²SCAN", "program": "our DFT code", "energy_above_hull_meV_per_atom": 9, "magnetic_order": "none"}, "notes_on_the_results": {"notes": ["No conductivity was calculated, since the Boltzmann equation needs every phonon to be real.", "There are imaginary modes at 5 of the 6 wavevectors that were calculated. The lowest calculated mode is 52i cm⁻¹ at A. It has 65% of its kinetic energy on O, 18% on Ba and 15% on Ge, and moves the atoms mostly perpendicular to c. O moves furthest. So the crystal would distort at 0 K, unless zero-point motion prevents it. Heat can make such a structure stable, which harmonic phonons can't show. The interpolation between the waves goes down to 70i cm⁻¹, which may be its own error.", "The remaining notes are on the crystal's structure and ground state.", "The crystal's relaxation began in space group Cmm2 with 26 atoms in the primitive cell, and ended within 0.03 Å of the higher symmetry of space group P4bm."]}, "run_times": {"this_property": ["Our DFT code, r²SCAN single point (26 atoms, 32 k-points): 34 s on 4 vCPUs (AMD EPYC).", "Our DFT code, r²SCAN single point, 100 runs: from 12 s (26 atoms, 32 k-points) to 44 s (52 atoms, 16 k-points) on 16 vCPUs, summing to 41 min.", "Our DFT code, r²SCAN DFPT permittivity and Born charges with their ground state (26 atoms, 24 k-points): 2.3 min on 16 vCPUs (AMD EPYC).", "phonopy, phonon spectrum and thermal properties from given force constants (26 atoms): 5 s on 4 vCPUs (AMD EPYC).", "phonopy, phonon density of states from given force constants (26 atoms): 2 s on 4 vCPUs (AMD EPYC).", "Together these used 12 vCPU-hours."]}}